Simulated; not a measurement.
{"formula": "Ta5Cr4Al", "space_group": "P4/mmm", "property": "Bader charges", "method": {"name": "r²SCAN, with Bader's analysis of the density", "program": "our DFT code", "known_error": "In our tests on over 100 crystals, our DFT code's and VASP's mean charges of an element differed by 0.01 e in the median, and by about 0.3 e at most, in perchlorates, where our DFT code's match a calculation with all the electrons."}, "notes": ["Sites are numbered by element in the order of the structure's list, and are given only where an element's atoms differ by 0.05 e or more.", "A Bader charge is not an oxidation state: in a salt it's usually smaller, and in an alloy it also counts how the atoms share the space.", "Our own script averages the atoms' charges, and gives any maximum of the density on a bond between two like atoms of a non-metal or metalloid to those atoms.", "Electrons between the atoms, as in an electride, count as an atom's unless the density has a maximum there.", "The values leave out spin–orbit coupling.", "The remaining notes are on the crystal's structure and ground state.", "r²SCAN puts the magnetic metals Cr, Fe and Co too low in energy beside many of their compounds, so one that has been made can seem unstable, most of all where that element is among its competing phases.", "r²SCAN can give a metal moments that are too large, or that the real one lacks, and can choose the wrong order."], "caution": "The crystal's structure or ground state is in some doubt; see the notes after the results.", "structure": {"cell": {"a": 3.134, "c": 15.422}, "sites": [["Ta", "1a", 0, 0, 0], ["Ta", "2g", 0, 0, 0.199], ["Ta", "2g", 0, 0, 0.3912], ["Cr", "2h", 0.5, 0.5, 0.0993], ["Cr", "2h", 0.5, 0.5, 0.3018], ["Al", "1d", 0.5, 0.5, 0.5]], "relaxed_in": "r²SCAN", "starting_structure": "a guess, made by putting other elements into a known structure and scaling its cell"}, "values": {"mean_charges_e": {"Ta": 0.24, "Cr": -0.29, "Al": -0.01}, "charges_of_unlike_sites_e": {"Ta1": 0.3, "Ta2": 0.38, "Ta3": 0.06, "Cr1": -0.32, "Cr2": -0.27}, "mean_basin_volumes_Å3": {"Ta": 16.8, "Cr": 13.4, "Al": 13.8}}, "ground_state": {"method": "r²SCAN", "program": "our DFT code", "energy_above_hull_meV_per_atom": 123, "magnetic_order": "antiferromagnetic", "kind_of_order_is_decided_in_this_method": false}, "notes_on_the_results": {"notes": ["The remaining notes are on the crystal's structure and ground state.", "The magnetic order is undecided, since the lowest states are too close to rank with confidence."]}, "run_times": {"this_property": ["Our DFT code, r²SCAN single point with Bader charges (20 atoms, 288 k-points, spin-polarised): 78 s on 16 vCPUs (AMD EPYC)."]}}